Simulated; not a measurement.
{"formula": "Ba3SrCa2Te6", "space_group": "C2/m", "property": "band gap under pressure", "method": {"name": "r²SCAN+rVV10, from cells of slightly less and more volume with the shape and atoms relaxed, at 0 K", "program": "dft", "known_error": "In our tests of r²SCAN on nine mostly stiff crystals without moments, the gap's dE/d ln V was on average 1.0 eV from the measured one and its dE/dP 7 meV per GPa, though a soft crystal's error per GPa can be many times that."}, "notes": ["The slopes leave out spin–orbit coupling, which can change them.", "The remaining notes are on the crystal's structure and ground state.", "The gap in r²SCAN+rVV10 is typically 20 to 30% too narrow, by our tests.", "With spin–orbit coupling a gap in r²SCAN+rVV10 is usually too narrow, so it needn't be nearer the real one than the gap without."], "values": {"gap_slope_with_pressure_meV_per_GPa": -67.7, "gap_slope_with_log_volume_eV": 2.42, "least_direct_gap_slope_with_log_volume_eV": 2.2, "hydrostatic_bulk_modulus_GPa": 35.7}, "structure": {"cell": {"a": 20.774, "b": 4.76, "c": 9.539, "beta": 103.43}, "sites": [["Ba", "2a", 0, 0, 0], ["Ba", "4i", 0.3341, 0, 0.6678], ["Sr", "2c", 0, 0, 0.5], ["Ca", "4i", 0.3321, 0, 0.165], ["Te", "4i", 0.1645, 0, 0.5994], ["Te", "4i", 0.1722, 0, 0.0693], ["Te", "4i", 0.4934, 0, 0.2552]], "relaxed_in": "r²SCAN+rVV10", "starting_structure": "a calculated one from the Alexandria database"}, "ground_state": {"method": "r²SCAN+rVV10", "program": "dft", "energy_above_hull_meV_per_atom": 23, "band_gap_eV": 1.83, "band_gap_with_spin_orbit_eV": 1.58, "magnetic_order": "none"}, "notes_on_the_results": {"notes": ["With 2% less and more volume (steps of 0.02 in ln V), and the shape and atoms relaxed, the pressure changes by +0.74 and −0.68 GPa, which is a bulk modulus of 35.7 GPa. Each 1% of volume changes a by 0.33%, b by 0.34% and c by 0.32%, and the angles too.", "The r²SCAN+rVV10 gap changes by −50 meV when squeezed and by +47 meV when stretched, so dE/d ln V is 2.42 eV and dE/dP is −67.7 meV per GPa.", "The least direct gap changes by −45 meV when squeezed and by +43 meV when stretched, so its dE/d ln V is 2.20 eV and its dE/dP is −61.6 meV per GPa."]}, "run_times": {"this_property": ["r²SCAN+rVV10 relaxation in a fixed cell, 7 runs (12 atoms, 96 k-points): from 12 s (1 step) to 22 s (3 steps) on 16 vCPUs (AMD EPYC), summing to 2.0 min.", "r²SCAN+rVV10 single point with band energies, 3 runs (12 atoms, 24 k-points, bands at 27 k-points): 9 to 12 s each on 16 vCPUs, summing to 30 s.", "Together these used 41 vCPU-minutes."]}}